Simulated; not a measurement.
{"formula": "Rh2Sn", "space_group": "Pnma", "property": "band gap", "method": {"name": "HSE06, without phonons or spin–orbit coupling", "program": "dft", "known_error": "In our tests HSE06 closed several narrow gaps, of up to 0.3 eV, and an optical one of 0.75 eV. A zero can also be false where the real crystal has a lower symmetry."}, "caution": "The crystal's structure or ground state is in some doubt; see the notes after the results.", "structure": {"cell": {"a": 5.544, "b": 4.235, "c": 8.039}, "sites": [["Rh", "4c", 0.0463, 0.25, 0.2245], ["Rh", "4c", 0.1688, 0.25, 0.5694], ["Sn", "4c", 0.1907, 0.25, 0.8988]], "relaxed_in": "r²SCAN", "starting_structure": "a measured one from the Crystallography Open Database"}, "values": {"band_gap_eV": 0.0}, "ground_state": {"method": "r²SCAN", "program": "dft", "energy_above_hull_meV_per_atom": 0, "band_gap_eV": 0.0, "band_gap_with_spin_orbit_eV": 0.0, "magnetic_order": "ferromagnetic", "kind_of_order_is_decided_in_this_method": false}, "notes_on_the_results": {"notes": ["Neither spin has a gap at the Fermi level in HSE06.", "The remaining notes are on the crystal's structure and ground state.", "The magnetic order is undecided, since the lowest states are too close to rank with confidence. DFT often gives a metal weak moments that the real one lacks, so this one's may not be real."]}, "run_times": {"this_property": ["HSE06 single point with band energies (12 atoms, 108 k-points, bands at 11 k-points, spin-polarised): 18 min on 16 vCPUs (Intel Xeon)."]}}